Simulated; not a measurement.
{"formula": "LaAsS", "space_group": "Pnma", "property": "Seebeck coefficient against doping and temperature", "of": {"carriers": "holes"}, "method": {"name": "Boltzmann equation at a constant relaxation time, on r²SCAN's bands with spin–orbit coupling", "program": "The DFT code and BoltzTraP2 26.3.1", "known_error": "In our tests on six undoped semimetals at 300 K, it had the wrong sign in four, and missed the measured coefficients by 9 to 177 μV/K. In later tests with the DFT code on ScAs and WSi₂, whose bands overlap by over 1 eV, it had the right signs, and missed their small coefficients by up to 7 μV/K. In our tests on 18 doped crystals with gaps under 1 eV in r²SCAN, it missed 76 measured coefficients by 24 μV/K in the median, and nine in ten by under 100."}, "notes": ["BoltzTraP2 interpolated the bands from 396 k-points that symmetry leaves distinct, and misses further points near the edges by about 4 meV.", "The undoped values hang on the gap, and the coefficient above all on the assumption that electrons and holes have the same relaxation time.", "Each mass is that of one parabolic band with as many holes and the same conductivity or Seebeck coefficient. Those are of the holes alone, and count the undoped crystal's own among them.", "While one sign of carrier conducts, the coefficient depends on how the relaxation time changes with energy, and not on its length. The second set of values has scattering in proportion to the density of states, which in doped crystals missed measurements by more, nearly always falling short, and sometimes had the wrong sign.", "Doping only moves the Fermi level in the static crystal's bands, which is crude at 10²¹ per cm³. Phonon drag and polarons are left out, and whether the crystal can be so doped or so heated isn't calculated."], "caution": "Some of these results are doubtful; see the notes after them.", "values": {"net_doping_per_cm3": [1e+18, 1e+19, 1e+20, 1e+21], "seebeck_coefficient_microvolt_per_K": {"300 K": [77, 145, 36, 36], "600 K": [-27, 59, 75, 52], "900 K": [-51, -22, 95, 71]}, "seebeck_coefficient_with_scattering_by_density_of_states_microvolt_per_K": {"300 K": [65, 102, 16, -104], "600 K": [-23, 31, 24, -102], "900 K": [-32, -19, 25, -74]}, "seebeck_coefficient_by_axis_microvolt_per_K": {"a": {"300 K": [176, 164, 46, 87], "600 K": [82, 151, 116, 111], "900 K": [-1, 48, 180, 137]}, "b": {"300 K": [61, 142, 35, 37], "600 K": [-48, 39, 72, 55], "900 K": [-69, -42, 86, 75]}, "c": {"300 K": [126, 153, 38, 30], "600 K": [39, 112, 81, 40], "900 K": [8, 38, 111, 56]}}, "conductivity_over_relaxation_time_1e18_per_ohm_m_s": {"300 K": [1.3, 4.4, 20, 51], "600 K": [5.2, 5.6, 17, 46], "900 K": [9.9, 9.6, 14, 41]}, "conductivity_over_relaxation_time_by_axis_1e18_per_ohm_m_s": {"a": {"300 K": [0.02, 0.091, 0.56, 4.0], "600 K": [0.084, 0.11, 0.52, 3.3], "900 K": [0.21, 0.21, 0.47, 2.8]}, "b": {"300 K": [2.9, 9.6, 39, 100], "600 K": [12, 12, 35, 93], "900 K": [23, 22, 30, 84]}, "c": {"300 K": [0.91, 3.5, 20, 48], "600 K": [3.6, 4.3, 17, 41], "900 K": [6.8, 7.0, 13, 36]}}, "undoped_seebeck_coefficient_microvolt_per_K": {"300 K": -25, "600 K": -38, "900 K": -54}, "undoped_seebeck_coefficient_with_scattering_by_density_of_states_microvolt_per_K": {"300 K": -21, "600 K": -30, "900 K": -33}, "undoped_seebeck_coefficient_by_axis_microvolt_per_K": {"a": {"300 K": 92, "600 K": 70, "900 K": -7}, "b": {"300 K": -43, "600 K": -58, "900 K": -71}, "c": {"300 K": 33, "600 K": 28, "900 K": 4}}, "undoped_conductivity_over_relaxation_time_1e18_per_ohm_m_s": {"300 K": 1.2, "600 K": 5.2, "900 K": 9.9}, "undoped_conductivity_over_relaxation_time_by_axis_1e18_per_ohm_m_s": {"a": {"300 K": 0.017, "600 K": 0.083, "900 K": 0.21}, "b": {"300 K": 2.8, "600 K": 12, "900 K": 23}, "c": {"300 K": 0.81, "600 K": 3.6, "900 K": 6.8}}, "undoped_carriers_of_each_sign_per_cm3": {"300 K": 1.1e+18, "600 K": 7.4e+18, "900 K": 2.1e+19}, "fermi_level_below_the_valence_band_top_eV": {"300 K": [-0.04, 0.02, 0.16, 0.41], "600 K": [-0.05, -0.02, 0.14, 0.38], "900 K": [-0.06, -0.04, 0.09, 0.34]}, "conductivity_mass_in_electron_masses": {"300 K": [0.055, 0.065, 0.14, 0.55], "600 K": [0.092, 0.097, 0.16, 0.62], "900 K": [0.16, 0.16, 0.22, 0.69]}, "seebeck_mass_in_electron_masses": {"300 K": [0.29, 0.29, 0.26, 1.2], "600 K": [0.29, 0.29, 0.29, 0.88], "900 K": [0.35, 0.35, 0.38, 0.83]}, "highest_power_factor_over_relaxation_time_1e10_W_per_m_K2_s": {"300 K": 9.4, "600 K": 12, "900 K": 21}, "doping_at_that_power_factor_per_cm3": {"300 K": 1e+19, "600 K": 9e+20, "900 K": 9e+20}, "seebeck_coefficient_at_that_power_factor_microvolt_per_K": {"300 K": 135, "600 K": 53, "900 K": 73}, "with_a_coefficient_of_at_least_100_microvolt_per_K": {"highest_power_factor_over_relaxation_time_1e10_W_per_m_K2_s": {"600 K": 11}, "doping_at_that_power_factor_per_cm3": {"600 K": 5e+19}, "seebeck_coefficient_at_that_power_factor_microvolt_per_K": {"600 K": 100}}, "gap_of_these_bands_eV": 0.11}, "structure": {"cell": {"a": 17.784, "b": 3.975, "c": 4.083}, "sites": [["La", "4c", 0.1464, 0.25, 0.2305], ["As", "4c", 0.0025, 0.25, 0.6965], ["S", "4c", 0.3142, 0.25, 0.2335]], "relaxed_in": "r²SCAN", "starting_structure": "a calculated one from the Materials Project"}, "ground_state": {"method": "r²SCAN", "program": "dft", "energy_above_hull_meV_per_atom": 0, "magnetic_order": "none"}, "notes_on_the_results": {"notes": ["The undoped crystal's own electrons and holes change the coefficient by 10 μV/K or more up to 10¹⁸ per cm³ at 300 K, up to 10¹⁹ at 600 K and up to 10²⁰ at 900 K, and the second set's often at heavier doping and lower temperature too. Those values, of which some even have their sign reversed, hang on the gap, and on giving electrons and holes the same relaxation time. r²SCAN usually makes a gap too narrow. HSE06 gives these bands a gap of 0.11 eV.", "The bands have a gap of 0.11 eV, against a gap or overlap of under 0.05 eV without spin–orbit coupling. A narrow gap or an overlap can change much with the method, and these results with it. r²SCAN puts empty f bands too low and filled ones too high, so these results would be unreliable if the narrow f bands of La lay near a band edge, which this calculation doesn't tell.", "Within 0.3 eV of their top, the valence bands have maxima at a point near k = (0.29, 0.04, 0.49) (2 valleys) and at a point near k = (0.5, 0.04, 0.5) (2 valleys, 0.01 eV lower). Here k is in the reciprocal axes of the conventional cell. Valleys with a barrier of under 15 meV between them count as one.", "If the real crystal has a gap, even HSE06 may leave it too narrow or closed, since the structure was relaxed without one, which can move the bonds that set it.", "The values without an axis are for grains of all orientations side by side. It can conduct under 5% as well along a as it does at best, so the coefficient there is of little use, and a few carriers of the other sign can set it.", "The highest power factor is sought among the dopings of 10¹⁷ to 10²¹ per cm³ that give the coefficient the carriers' own sign, and leave the Fermi level within 0.5 eV of the gap. At 600 and 900 K its coefficient is under 100 μV/K in size, so the carriers' own conduction of heat would leave a poor thermoelectric.", "The remaining notes are on the crystal's structure and ground state.", "Learned potentials relaxed some other structures of this formula and put them higher, and DFT didn't calculate them, so one may still be lower.", "The ground state's bands, in r²SCAN, touch or overlap only slightly, and that functional can close a real gap."]}, "run_times": {"this_property": ["r²SCAN+SOC single point with band energies, 4 runs (12 atoms, 64 k-points): from 33 s (bands at 42 k-points) to 91 s (bands at 189 k-points) on 16 vCPUs (AMD EPYC), summing to 3.8 min.", "BoltzTraP2, band interpolation and Boltzmann transport (12 atoms, 9 bands, 396 irreducible k-points): 16 s on 4 vCPUs (AMD EPYC).", "BoltzTraP2, band interpolation and search for valleys (12 atoms, 9 bands, 396 irreducible k-points): 12 s on 4 vCPUs (AMD EPYC).", "Together these used 62 vCPU-minutes."]}}